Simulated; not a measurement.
{"series": "Core levels after adsorption of Hf(OMe)4 on the close-packed faces of bare metals", "what_changes": "the metal", "about": "These values are gathered from the members' own records, and the series may have further members that aren't given here. A pair of members is compared in the methods that have both. The methods disagree on it if two put it in opposite orders, each by more than any stated margin, and it's otherwise too close to tell if one is within that margin. Signs are counted likewise. A percentage is null where the mean size is within the margin. Agreement between methods doesn't show that they're right.", "quantities": [{"quantity": "Hf 4f7/2 binding energy from the Fermi level, in eV", "methods_and_checks": ["Plane-wave PAW DFT in VASP 6.6.1, as the difference of total energies with and without a core hole, corrected on a surface for the hole's periodic images. Each functional takes the same structure, which r²SCAN+rVV10 in our DFT code relaxed, mostly from a learned potential's proposal. Each element's binding energies are tied to one measured line, so the functionals' agreement on their size shows little, and it's their changes between members that test them. The runs have a frozen core, and on our test molecules r²SCAN's 2p shifts of Al, Si, P and S were on average 6 to 7% larger than all-electron PySCF's, by up to 0.6 eV, and some metals' were off by as large a share or more. A small shift whose initial- and final-state parts nearly cancel can be off by a larger one. A member with unlike atoms of an element gives the sort that its note names. Unless the quantity names an element, that atom can be of another element from one member to the next, as the one that binds comes first. Outside metals each face has its own zero, its vacuum level, so a change of binding energy between faces includes that of their potentials, and spectra wouldn't show it as it stands. Members can differ in their site and coverage, and their own records have the known errors."], "members": [{"member": "bare Cu(111)", "note": "4f7/2 of Hf in Hf(OMe)4, bonded to 4 O, and to 2 Cu of the surface; its sort is unchecked against measurements", "r²SCAN": 15.84, "RPBE": 15.71, "PBEsol": 15.55}, {"member": "bare Mo(110)", "note": "4f7/2 of Hf in Hf(OMe)4, bonded to 4 O, and to Mo of the surface; its sort is unchecked against measurements", "r²SCAN": 15.16, "RPBE": 15.07, "PBEsol": 14.96}, {"member": "bare Ru(0001)", "note": "4f7/2 of Hf in Hf(OMe)4, bonded to 4 O, and to Ru of the surface; its sort is unchecked against measurements", "r²SCAN": 15.22, "RPBE": 15.12, "PBEsol": 15.0}, {"member": "bare W(110)", "note": "4f7/2 of Hf in Hf(OMe)4, bonded to 4 O, and to W of the surface; its sort is unchecked against measurements", "r²SCAN": 15.03, "RPBE": 14.96, "PBEsol": 14.87}], "agreement": {"margin": 0.1, "all methods": {"on_each_member's_sign": {"agree": 4, "disagree": 0}, "on_each_pair's_order": {"agree": 4, "disagree": 0, "too_close_to_tell": 2}}, "RPBE against r²SCAN": {"on_each_member's_sign": {"agree": 4, "disagree": 0}, "on_each_pair's_order": {"agree": 5, "disagree": 0, "too_close_to_tell": 1}, "mean_difference": -0.0975, "mean_absolute_difference_as_percent_of_the_mean_size": 0.6, "mean_absolute_difference_in_changes_between_members_as_percent_of_their_mean_size": 7.6}, "PBEsol against r²SCAN": {"on_each_member's_sign": {"agree": 4, "disagree": 0}, "on_each_pair's_order": {"agree": 4, "disagree": 0, "too_close_to_tell": 2}, "mean_difference": -0.217, "mean_absolute_difference_as_percent_of_the_mean_size": 1.4, "mean_absolute_difference_in_changes_between_members_as_percent_of_their_mean_size": 16.5}}}, {"quantity": "shift from free Hf(OMe)4's Hf bonded to 4 O, in eV", "methods_and_checks": ["Plane-wave PAW DFT in VASP 6.6.1, as the difference of total energies with and without a core hole, corrected on a surface for the hole's periodic images. Each functional takes the same structure, which r²SCAN+rVV10 in our DFT code relaxed, mostly from a learned potential's proposal. Each element's binding energies are tied to one measured line, so the functionals' agreement on their size shows little, and it's their changes between members that test them. The runs have a frozen core, and on our test molecules r²SCAN's 2p shifts of Al, Si, P and S were on average 6 to 7% larger than all-electron PySCF's, by up to 0.6 eV, and some metals' were off by as large a share or more. A small shift whose initial- and final-state parts nearly cancel can be off by a larger one. A member with unlike atoms of an element gives the sort that its note names. Unless the quantity names an element, that atom can be of another element from one member to the next, as the one that binds comes first. Outside metals each face has its own zero, its vacuum level, so a change of binding energy between faces includes that of their potentials, and spectra wouldn't show it as it stands. Members can differ in their site and coverage, and their own records have the known errors."], "members": [{"member": "bare Cu(111)", "note": "4f7/2 of Hf in Hf(OMe)4, bonded to 4 O, and to 2 Cu of the surface; counted from free Hf(OMe)4's Hf bonded to 4 O; its sort is unchecked against measurements", "r²SCAN": -0.84, "RPBE": -0.93, "PBEsol": -0.73}, {"member": "bare Mo(110)", "note": "4f7/2 of Hf in Hf(OMe)4, bonded to 4 O, and to Mo of the surface; counted from free Hf(OMe)4's Hf bonded to 4 O; its sort is unchecked against measurements", "r²SCAN": -1.73, "RPBE": -1.73, "PBEsol": -1.5}, {"member": "bare Ru(0001)", "note": "4f7/2 of Hf in Hf(OMe)4, bonded to 4 O, and to Ru of the surface; counted from free Hf(OMe)4's Hf bonded to 4 O; its sort is unchecked against measurements", "r²SCAN": -1.26, "RPBE": -1.26, "PBEsol": -1.03}, {"member": "bare W(110)", "note": "4f7/2 of Hf in Hf(OMe)4, bonded to 4 O, and to W of the surface; counted from free Hf(OMe)4's Hf bonded to 4 O; its sort is unchecked against measurements", "r²SCAN": -1.58, "RPBE": -1.6, "PBEsol": -1.41}], "agreement": {"margin": 0.1, "all methods": {"on_each_member's_sign": {"agree": 4, "disagree": 0}, "on_each_pair's_order": {"agree": 5, "disagree": 0, "too_close_to_tell": 1}}, "RPBE against r²SCAN": {"on_each_member's_sign": {"agree": 4, "disagree": 0}, "on_each_pair's_order": {"agree": 6, "disagree": 0}, "mean_difference": -0.0275, "mean_absolute_difference_as_percent_of_the_mean_size": 2.0, "mean_absolute_difference_in_changes_between_members_as_percent_of_their_mean_size": 9.7}, "PBEsol against r²SCAN": {"on_each_member's_sign": {"agree": 4, "disagree": 0}, "on_each_pair's_order": {"agree": 5, "disagree": 0, "too_close_to_tell": 1}, "mean_difference": 0.185, "mean_absolute_difference_as_percent_of_the_mean_size": 13.7, "mean_absolute_difference_in_changes_between_members_as_percent_of_their_mean_size": 14.0}}}, {"quantity": "O 1s binding energy from the Fermi level, in eV", "methods_and_checks": ["Plane-wave PAW DFT in VASP 6.6.1, as the difference of total energies with and without a core hole, corrected on a surface for the hole's periodic images. Each functional takes the same structure, which r²SCAN+rVV10 in our DFT code relaxed, mostly from a learned potential's proposal. Each element's binding energies are tied to one measured line, so the functionals' agreement on their size shows little, and it's their changes between members that test them. The runs have a frozen core, and on our test molecules r²SCAN's 2p shifts of Al, Si, P and S were on average 6 to 7% larger than all-electron PySCF's, by up to 0.6 eV, and some metals' were off by as large a share or more. A small shift whose initial- and final-state parts nearly cancel can be off by a larger one. A member with unlike atoms of an element gives the sort that its note names. Unless the quantity names an element, that atom can be of another element from one member to the next, as the one that binds comes first. Outside metals each face has its own zero, its vacuum level, so a change of binding energy between faces includes that of their potentials, and spectra wouldn't show it as it stands. Members can differ in their site and coverage, and their own records have the known errors."], "members": [{"member": "bare Cu(111)", "note": "1s of O in Hf(OMe)4, bonded to C and Hf, and to Cu of the surface; its sort is unchecked against measurements", "r²SCAN": 531.07, "RPBE": 531.09, "PBEsol": 531.19}, {"member": "bare Mo(110)", "note": "1s of O in Hf(OMe)4, bonded to C and Hf, and to Mo of the surface; its sort is unchecked against measurements", "r²SCAN": 531.57, "RPBE": 531.56, "PBEsol": 531.69}, {"member": "bare Ru(0001)", "note": "1s of O in Hf(OMe)4, bonded to C and Hf, and to Ru of the surface; its sort is unchecked against measurements", "r²SCAN": 531.11, "RPBE": 531.12, "PBEsol": 531.26}, {"member": "bare W(110)", "note": "1s of O in Hf(OMe)4, bonded to C and Hf, and to W of the surface; its sort is unchecked against measurements", "r²SCAN": 531.67, "RPBE": 531.7, "PBEsol": 531.85}], "agreement": {"margin": 0.1, "all methods": {"on_each_member's_sign": {"agree": 4, "disagree": 0}, "on_each_pair's_order": {"agree": 4, "disagree": 0, "too_close_to_tell": 2}}, "RPBE against r²SCAN": {"on_each_member's_sign": {"agree": 4, "disagree": 0}, "on_each_pair's_order": {"agree": 4, "disagree": 0, "too_close_to_tell": 2}, "mean_difference": 0.0125, "mean_absolute_difference_as_percent_of_the_mean_size": 0.0, "mean_absolute_difference_in_changes_between_members_as_percent_of_their_mean_size": 5.8}, "PBEsol against r²SCAN": {"on_each_member's_sign": {"agree": 4, "disagree": 0}, "on_each_pair's_order": {"agree": 4, "disagree": 0, "too_close_to_tell": 2}, "mean_difference": 0.143, "mean_absolute_difference_as_percent_of_the_mean_size": 0.0, "mean_absolute_difference_in_changes_between_members_as_percent_of_their_mean_size": 9.3}}}, {"quantity": "shift from free Hf(OMe)4's O bonded to C and Hf, in eV", "methods_and_checks": ["Plane-wave PAW DFT in VASP 6.6.1, as the difference of total energies with and without a core hole, corrected on a surface for the hole's periodic images. Each functional takes the same structure, which r²SCAN+rVV10 in our DFT code relaxed, mostly from a learned potential's proposal. Each element's binding energies are tied to one measured line, so the functionals' agreement on their size shows little, and it's their changes between members that test them. The runs have a frozen core, and on our test molecules r²SCAN's 2p shifts of Al, Si, P and S were on average 6 to 7% larger than all-electron PySCF's, by up to 0.6 eV, and some metals' were off by as large a share or more. A small shift whose initial- and final-state parts nearly cancel can be off by a larger one. A member with unlike atoms of an element gives the sort that its note names. Unless the quantity names an element, that atom can be of another element from one member to the next, as the one that binds comes first. Outside metals each face has its own zero, its vacuum level, so a change of binding energy between faces includes that of their potentials, and spectra wouldn't show it as it stands. Members can differ in their site and coverage, and their own records have the known errors."], "members": [{"member": "bare Cu(111)", "note": "1s of O in Hf(OMe)4, bonded to C and Hf, and to Cu of the surface; counted from free Hf(OMe)4's O bonded to C and Hf; its sort is unchecked against measurements", "r²SCAN": -0.96, "RPBE": -1.08, "PBEsol": -0.89}, {"member": "bare Mo(110)", "note": "1s of O in Hf(OMe)4, bonded to C and Hf, and to Mo of the surface; counted from free Hf(OMe)4's O bonded to C and Hf; its sort is unchecked against measurements", "r²SCAN": -0.68, "RPBE": -0.77, "PBEsol": -0.57}, {"member": "bare Ru(0001)", "note": "1s of O in Hf(OMe)4, bonded to C and Hf, and to Ru of the surface; counted from free Hf(OMe)4's O bonded to C and Hf; its sort is unchecked against measurements", "r²SCAN": -0.73, "RPBE": -0.79, "PBEsol": -0.57}, {"member": "bare W(110)", "note": "1s of O in Hf(OMe)4, bonded to C and Hf, and to W of the surface; counted from free Hf(OMe)4's O bonded to C and Hf; its sort is unchecked against measurements", "r²SCAN": -0.3, "RPBE": -0.39, "PBEsol": -0.24}], "agreement": {"margin": 0.1, "all methods": {"on_each_member's_sign": {"agree": 4, "disagree": 0}, "on_each_pair's_order": {"agree": 5, "disagree": 0, "too_close_to_tell": 1}}, "RPBE against r²SCAN": {"on_each_member's_sign": {"agree": 4, "disagree": 0}, "on_each_pair's_order": {"agree": 5, "disagree": 0, "too_close_to_tell": 1}, "mean_difference": -0.09, "mean_absolute_difference_as_percent_of_the_mean_size": 13.5, "mean_absolute_difference_in_changes_between_members_as_percent_of_their_mean_size": 8.9}, "PBEsol against r²SCAN": {"on_each_member's_sign": {"agree": 4, "disagree": 0}, "on_each_pair's_order": {"agree": 5, "disagree": 0, "too_close_to_tell": 1}, "mean_difference": 0.1, "mean_absolute_difference_as_percent_of_the_mean_size": 15.0, "mean_absolute_difference_in_changes_between_members_as_percent_of_their_mean_size": 16.7}}}, {"quantity": "C 1s binding energy from the Fermi level, in eV", "methods_and_checks": ["Plane-wave PAW DFT in VASP 6.6.1, as the difference of total energies with and without a core hole, corrected on a surface for the hole's periodic images. Each functional takes the same structure, which r²SCAN+rVV10 in our DFT code relaxed, mostly from a learned potential's proposal. Each element's binding energies are tied to one measured line, so the functionals' agreement on their size shows little, and it's their changes between members that test them. The runs have a frozen core, and on our test molecules r²SCAN's 2p shifts of Al, Si, P and S were on average 6 to 7% larger than all-electron PySCF's, by up to 0.6 eV, and some metals' were off by as large a share or more. A small shift whose initial- and final-state parts nearly cancel can be off by a larger one. A member with unlike atoms of an element gives the sort that its note names. Unless the quantity names an element, that atom can be of another element from one member to the next, as the one that binds comes first. Outside metals each face has its own zero, its vacuum level, so a change of binding energy between faces includes that of their potentials, and spectra wouldn't show it as it stands. Members can differ in their site and coverage, and their own records have the known errors."], "members": [{"member": "bare Cu(111)", "note": "1s of C in Hf(OMe)4, bonded to 3 H and O; its sort is unchecked against measurements", "r²SCAN": 286.28, "RPBE": 286.29, "PBEsol": 286.16}, {"member": "bare Mo(110)", "note": "1s of C in Hf(OMe)4, bonded to 3 H and O; its sort is unchecked against measurements", "r²SCAN": 286.11, "RPBE": 286.05, "PBEsol": 285.97}, {"member": "bare Ru(0001)", "note": "1s of C in Hf(OMe)4, bonded to 3 H and O; its own record has a doubt; its sort is unchecked against measurements. With a hole in every cell the work function is under 2 eV, so the species probably draws too many electrons.", "r²SCAN": 286.65, "RPBE": 286.68, "PBEsol": 286.55}, {"member": "bare W(110)", "note": "1s of C in Hf(OMe)4, bonded to 3 H and O; its sort is unchecked against measurements", "r²SCAN": 286.08, "RPBE": 286.05, "PBEsol": 285.99}], "agreement": {"margin": 0.1, "all methods": {"on_each_member's_sign": {"agree": 4, "disagree": 0}, "on_each_pair's_order": {"agree": 5, "disagree": 0, "too_close_to_tell": 1}}, "RPBE against r²SCAN": {"on_each_member's_sign": {"agree": 4, "disagree": 0}, "on_each_pair's_order": {"agree": 5, "disagree": 0, "too_close_to_tell": 1}, "mean_difference": -0.0125, "mean_absolute_difference_as_percent_of_the_mean_size": 0.0, "mean_absolute_difference_in_changes_between_members_as_percent_of_their_mean_size": 16.5}, "PBEsol against r²SCAN": {"on_each_member's_sign": {"agree": 4, "disagree": 0}, "on_each_pair's_order": {"agree": 5, "disagree": 0, "too_close_to_tell": 1}, "mean_difference": -0.112, "mean_absolute_difference_as_percent_of_the_mean_size": 0.0, "mean_absolute_difference_in_changes_between_members_as_percent_of_their_mean_size": 9.0}}}, {"quantity": "shift from free Hf(OMe)4's C bonded to 3 H and O, in eV", "methods_and_checks": ["Plane-wave PAW DFT in VASP 6.6.1, as the difference of total energies with and without a core hole, corrected on a surface for the hole's periodic images. Each functional takes the same structure, which r²SCAN+rVV10 in our DFT code relaxed, mostly from a learned potential's proposal. Each element's binding energies are tied to one measured line, so the functionals' agreement on their size shows little, and it's their changes between members that test them. The runs have a frozen core, and on our test molecules r²SCAN's 2p shifts of Al, Si, P and S were on average 6 to 7% larger than all-electron PySCF's, by up to 0.6 eV, and some metals' were off by as large a share or more. A small shift whose initial- and final-state parts nearly cancel can be off by a larger one. A member with unlike atoms of an element gives the sort that its note names. Unless the quantity names an element, that atom can be of another element from one member to the next, as the one that binds comes first. Outside metals each face has its own zero, its vacuum level, so a change of binding energy between faces includes that of their potentials, and spectra wouldn't show it as it stands. Members can differ in their site and coverage, and their own records have the known errors."], "members": [{"member": "bare Cu(111)", "note": "1s of C in Hf(OMe)4, bonded to 3 H and O; counted from free Hf(OMe)4's C bonded to 3 H and O; its sort is unchecked against measurements", "r²SCAN": -0.85, "RPBE": -0.97, "PBEsol": -0.86}, {"member": "bare Mo(110)", "note": "1s of C in Hf(OMe)4, bonded to 3 H and O; counted from free Hf(OMe)4's C bonded to 3 H and O; its sort is unchecked against measurements", "r²SCAN": -1.23, "RPBE": -1.38, "PBEsol": -1.22}, {"member": "bare Ru(0001)", "note": "1s of C in Hf(OMe)4, bonded to 3 H and O; counted from free Hf(OMe)4's C bonded to 3 H and O; its own record has a doubt; its sort is unchecked against measurements. With a hole in every cell the work function is under 2 eV, so the species probably draws too many electrons.", "r²SCAN": -0.28, "RPBE": -0.33, "PBEsol": -0.21}, {"member": "bare W(110)", "note": "1s of C in Hf(OMe)4, bonded to 3 H and O; counted from free Hf(OMe)4's C bonded to 3 H and O; its sort is unchecked against measurements", "r²SCAN": -0.98, "RPBE": -1.14, "PBEsol": -1.02}], "agreement": {"margin": 0.1, "all methods": {"on_each_member's_sign": {"agree": 4, "disagree": 0}, "on_each_pair's_order": {"agree": 6, "disagree": 0}}, "RPBE against r²SCAN": {"on_each_member's_sign": {"agree": 4, "disagree": 0}, "on_each_pair's_order": {"agree": 6, "disagree": 0}, "mean_difference": -0.12, "mean_absolute_difference_as_percent_of_the_mean_size": 14.4, "mean_absolute_difference_in_changes_between_members_as_percent_of_their_mean_size": 12.1}, "PBEsol against r²SCAN": {"on_each_member's_sign": {"agree": 4, "disagree": 0}, "on_each_pair's_order": {"agree": 6, "disagree": 0}, "mean_difference": 0.0075, "mean_absolute_difference_as_percent_of_the_mean_size": 3.9, "mean_absolute_difference_in_changes_between_members_as_percent_of_their_mean_size": 11.7}}}, {"quantity": "shift from the substrate's own line, of a surface atom that the species has changed, in eV", "methods_and_checks": ["Plane-wave PAW DFT in VASP 6.6.1, as the difference of total energies with and without a core hole, corrected on a surface for the hole's periodic images. Each functional takes the same structure, which r²SCAN+rVV10 in our DFT code relaxed, mostly from a learned potential's proposal. Each element's binding energies are tied to one measured line, so the functionals' agreement on their size shows little, and it's their changes between members that test them. The runs have a frozen core, and on our test molecules r²SCAN's 2p shifts of Al, Si, P and S were on average 6 to 7% larger than all-electron PySCF's, by up to 0.6 eV, and some metals' were off by as large a share or more. A small shift whose initial- and final-state parts nearly cancel can be off by a larger one. A member with unlike atoms of an element gives the sort that its note names. Unless the quantity names an element, that atom can be of another element from one member to the next, as the one that binds comes first. Outside metals each face has its own zero, its vacuum level, so a change of binding energy between faces includes that of their potentials, and spectra wouldn't show it as it stands. Members can differ in their site and coverage, and their own records have the known errors."], "members": [{"member": "bare Cu(111)", "note": "2p3/2 of surface Cu bonded to 9 Cu, and to O of the species; its sort is unchecked against measurements", "r²SCAN": -0.4, "RPBE": -0.4, "PBEsol": -0.39}, {"member": "bare Mo(110)", "note": "3d5/2 of surface Mo bonded to 10 Mo, and to O of the species; its sort is unchecked against measurements", "r²SCAN": 0.09, "RPBE": 0.05, "PBEsol": 0.06}, {"member": "bare Ru(0001)", "note": "3d5/2 of surface Ru bonded to 9 Ru, and to O of the species; its sort is unchecked against measurements", "r²SCAN": -0.1, "RPBE": -0.1, "PBEsol": -0.07}, {"member": "bare W(110)", "note": "4f7/2 of surface W bonded to 10 W, and to O of the species; its sort is unchecked against measurements", "r²SCAN": 0.14, "RPBE": 0.12, "PBEsol": 0.13}], "agreement": {"margin": 0.1, "all methods": {"on_each_member's_sign": {"agree": 2, "disagree": 0, "too_close_to_tell": 2}, "on_each_pair's_order": {"agree": 5, "disagree": 0, "too_close_to_tell": 1}}, "RPBE against r²SCAN": {"on_each_member's_sign": {"agree": 2, "disagree": 0, "too_close_to_tell": 2}, "on_each_pair's_order": {"agree": 5, "disagree": 0, "too_close_to_tell": 1}, "mean_difference": -0.015, "mean_absolute_difference_as_percent_of_the_mean_size": 8.2, "mean_absolute_difference_in_changes_between_members_as_percent_of_their_mean_size": 7.7}, "PBEsol against r²SCAN": {"on_each_member's_sign": {"agree": 2, "disagree": 0, "too_close_to_tell": 2}, "on_each_pair's_order": {"agree": 5, "disagree": 0, "too_close_to_tell": 1}, "mean_difference": 0.0, "mean_absolute_difference_as_percent_of_the_mean_size": 11.0, "mean_absolute_difference_in_changes_between_members_as_percent_of_their_mean_size": 11.0}}}]}